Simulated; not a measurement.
{"formula": "Ca2(Se2O5)(SeO3)", "space_group": "P-1", "property": "point defect", "of": {"defect": "interstitial Li"}, "method": {"name": "r²SCAN supercell at one k-point, searched from several starting structures in PBEsol, corrected for its size, and set against HSE06's band edges", "program": "VASP 6.6.1, with our DFT code for the band edges and the permittivity, and pydefect 0.10.1 for the correction"}, "notes": ["Charges from +1 to −3 were calculated, in a supercell of 78 atoms whose images lie 10.5 Å apart. There, at one mean-value k-point, away from Γ, VASP relaxed eleven defect structures with PBEsol, and then, with r²SCAN, the best at each charge that the defect held. A relaxation stops, often at its first step in the second functional, once it is predicted to gain under 4 meV more in the first or 8 meV in the second, and that gain is counted. One that runs out of steps may have up to 50 meV left. The size correction (after Kumagai and Oba) uses a static permittivity of 6.0 to 11.7 by axis.", "Only its likeliest places were calculated, so a lower one may have been missed. Only the nearest neighbours are listed, so longer bonds may be left out. HSE06 often makes so wide a gap too narrow, by a few tenths of an eV or, in the widest, by over 2 eV, so levels may lie further from one edge or both than is given, and one just inside the true gap may be missed. The edges' error also passes into the formation energies of charged states, and of those with a shallow or localised carrier.", "The remaining notes are on the crystal's structure and ground state.", "The gap in r²SCAN is typically 20 to 30% too narrow, by our tests."], "caution": "Some of these results are doubtful; see the notes after them.", "structure": {"cell": {"a": 5.521, "b": 8.255, "c": 8.725, "alpha": 92.8, "beta": 95.91, "gamma": 97.33}, "sites": [["Ca", "2i", 0.2079, 0.3392, 0.0381], ["Ca", "2i", 0.258, 0.5442, 0.6525], ["Se", "2i", 0.225, 0.1774, 0.4207], ["Se", "2i", 0.2734, 0.9435, 0.8177], ["Se", "2i", 0.3242, 0.6899, 0.2396], ["O", "2i", 0.0054, 0.0222, 0.3112], ["O", "2i", 0.0484, 0.3147, 0.4782], ["O", "2i", 0.0484, 0.5733, 0.1788], ["O", "2i", 0.1819, 0.7547, 0.8702], ["O", "2i", 0.2486, 0.0731, 0.9628], ["O", "2i", 0.3674, 0.2668, 0.2798], ["O", "2i", 0.4114, 0.6267, 0.4159], ["O", "2i", 0.4903, 0.4178, 0.86]], "relaxed_in": "r²SCAN", "starting_structure": "a calculated one from the Materials Project"}, "values": {"host_band_gap_eV": 4.92, "stable_charges": [1, 0], "further_charges_may_be_stable": true, "transition_levels": [{"charges": "+1/0", "above_valence_band_eV": 2.8, "below_conduction_band_eV": 2.12}], "formation_energy_with_fermi_level_at_valence_band_top_eV": {"+1": -1.26, "0": 1.54}, "formation_energy_with_fermi_level_in_mid_gap_eV": 1.2, "growth_for_these_energies": {"favours_the_defect": "most", "chemical_potentials_from_elements_at_0_K_eV": {"Li": -3.23}, "in_equilibrium_with": ["elemental Se", "solid CaSeO₃ from the Materials Project", "solid Li₂SeO₃ (structure by analogy)"]}, "unpaired_electrons": {"+1": 0, "0": 1}, "capture_of_a_carrier": {"charge_before": 0, "captures": "hole", "zero_phonon_line_eV": 2.8, "relaxation_energy_eV": 1.77, "mean_phonon_energy_meV": 40, "huang_rhys_factor": 44.4, "classical_barrier_to_nonradiative_capture_eV": 0.15, "emission_peak_if_radiative_eV": 1.03, "emission_width_at_300_K_eV": 0.78}}, "ground_state": {"method": "r²SCAN", "program": "our DFT code", "energy_above_hull_meV_per_atom": 0, "magnetic_order": "none"}, "notes_on_the_results": {"notes": ["Aligned by the mean electrostatic potential, HSE06's valence-band top lies 0.60 eV below r²SCAN's, and its conduction-band bottom 0.40 eV above r²SCAN's, whose gap is 3.93 eV with the supercell's settings. Unless it is said below, a deep level stays put while those edges move, so its depth changes by that edge's shift.", "At a charge of +1, it has 3 O at 1.88 to 1.98 Å. At a charge of 0, with one unpaired electron and 54% of the atoms' spin on one Se, it has 3 O at 1.83 to 1.90 Å. At a charge of −3, it has 3 O at 1.85 to 1.89 Å, and 3 O atoms have moved 0.8 to 0.9 Å off their sites.", "At a charge of −1 it or the atoms near it can rearrange, but the best such structure that was found misses being stable by 0.07 eV where it comes nearest: it has 3 O at 1.85 to 1.90 Å, and 2 O atoms have moved 0.8 to 0.9 Å off their sites.", "From its element at 0 K, whatever else that would form, it costs 3.23 eV less.", "At a charge of 0 the defect can capture a hole from the valence-band top, which frees 2.80 eV. The atoms then move, by 8.0 amu^½ Å in mass-weighted distance, and give 1.77 eV to phonons, so the emission peaks at 1.03 eV. Of that relaxation, 0.28 eV is the correction for the cell's size, mostly for the ions' polarisation beyond it. The motion and its forces are only those within the cell. By the forces that set off that motion, the phonons' mean energy is 40 meV, and so the Huang–Rhys factor is 44. That makes the band 0.63 eV wide at half its height in the cold, and 0.78 eV at 300 K. The two states' parabolas cross 0.15 eV up, which is the classical barrier to capture without light. Any error in HSE06's gap passes into these energies. Stiff modes rule the phonons' mean energy, so the Huang–Rhys factor is a lower bound. The hole is taken from its band's edge, though by this method it first traps itself in this crystal, by 0.82 eV, which would lower the zero-phonon line by as much. In our tests in GaN, this method's emission peaks were 0.15 to 0.9 eV too low.", "At a charge of −3 the defect has more electrons than its kind usually holds. The extra electrons may be trapped on the host's atoms beside it, and no run shows whether they would be lower if trapped far away.", "A charge more negative than 0 would be unusual for this defect, and isn't counted. Whether a charge more negative than 0 is stable isn't known, since that turns on an energy that this method can't give.", "These numbers aren't settled, and are only for information. With the Fermi level at the valence-band top, the formation energy came out at 5.45 eV at a charge of −1, 9.40 eV at −2 and 13.04 eV at −3. Counted from the valence-band top, the runs put the level (0/−3) at 3.83 eV.", "O₂ is taken as no richer than at 1000 K and 1 bar, and all else is at 0 K. With the Fermi level less than 1.26 eV above the valence-band top its energy is below zero, so it would form until it had pushed the Fermi level back."], "on_the_method": {"known_error": "This sort of defect wasn't checked systematically, but donors' levels deeper than 0.1 eV were 0.4 eV from measured ones on average, and anion vacancies' 0.6 eV; formation energies were 0.5 eV off for Schottky and Frenkel pairs, nearly all in halides, and a like calculation of neutral oxygen vacancies was 0.8 eV off."}}, "run_times": {"this_property": ["Our DFT code, r²SCAN single point (26 atoms, 24 k-points): 18 s on 4 vCPUs (AMD EPYC).", "Our DFT code, HSE06 single point with band energies (26 atoms, 18 k-points, bands at 2 k-points): 3.3 min on 16 vCPUs (AMD EPYC).", "Our DFT code, r²SCAN single point with band energies (26 atoms, 64 k-points, bands at 4 k-points): 13 s on 16 vCPUs (AMD EPYC).", "Our DFT code, r²SCAN DFPT Γ-point phonons, permittivity and Born charges with their ground state (26 atoms, 24 k-points, further k-points of its own for the field's response): 90 s on 16 vCPUs (AMD EPYC).", "pydefect, finite-size charge corrections, 15 runs: 2 to 3 s each on 4 vCPUs (AMD EPYC), summing to 32 s.", "Its runs, timed or not, include those on the perfect crystal, and any on an element, but not those behind its hull of competing phases."]}}